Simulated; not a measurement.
{"formula": "Cu4GeS4", "space_group": "P2_1/c", "property": "electric field gradients and quadrupole couplings", "method": {"name": "r²SCAN", "program": "dft", "known_error": "In our tests on 74 crystals, 83 quadrupole couplings of various elements lay typically 10% from the measured ones, and within 25% four times in five, though small ones can be far off."}, "notes": ["The gradients are for atoms at rest. Vzz is the tensor's principal value of largest size. A coupling is the size of eQVzz/h, for the isotope's tabulated quadrupole moment Q (Stone, IAEA, INDC(NDS)-0833, 2021). A site's number counts its element's sites in the structure's order.", "The remaining notes are on the crystal's structure and ground state.", "r²SCAN puts Cu's and Ag's filled d levels too high, so such a compound's gap is typically 0.6 to 1.1 eV too narrow, and can close."], "caution": "Some of these results are doubtful; see the notes after them.", "values": {"sites": {"Cu1": {"Vzz_1e21_V_per_m2": -2.21, "asymmetry": 0.23, "Vzz_axis": "at 78° to its shortest bond (to S)", "isotope": "63Cu", "quadrupole_coupling_size_MHz": 11.8, "highest_NQR_line_MHz": 5.94}, "Cu2": {"Vzz_1e21_V_per_m2": 7.06, "asymmetry": 0.55, "Vzz_axis": "at 89° to its shortest bond (to S)", "isotope": "63Cu", "quadrupole_coupling_size_MHz": 37.5, "highest_NQR_line_MHz": 19.7}, "Cu3": {"Vzz_1e21_V_per_m2": -1.78, "asymmetry": 0.91, "Vzz_axis": "at 82° to its shortest bond (to S)", "isotope": "63Cu", "quadrupole_coupling_size_MHz": 9.49, "highest_NQR_line_MHz": 5.36}, "Cu4": {"Vzz_1e21_V_per_m2": 6.82, "asymmetry": 0.12, "Vzz_axis": "at 83° to its shortest bond (to S)", "isotope": "63Cu", "quadrupole_coupling_size_MHz": 36.3, "highest_NQR_line_MHz": 18.2}, "Cu5": {"Vzz_1e21_V_per_m2": -3.0, "asymmetry": 0.67, "Vzz_axis": "at 52° to its shortest bond (to S)", "isotope": "63Cu", "quadrupole_coupling_size_MHz": 16.0, "highest_NQR_line_MHz": 8.56}, "Cu6": {"Vzz_1e21_V_per_m2": 7.14, "asymmetry": 0.6, "Vzz_axis": "at 89° to its shortest bond (to S)", "isotope": "63Cu", "quadrupole_coupling_size_MHz": 38.0, "highest_NQR_line_MHz": 20.1}, "Cu7": {"Vzz_1e21_V_per_m2": 6.82, "asymmetry": 0.54, "Vzz_axis": "at 82° to its shortest bond (to S)", "isotope": "63Cu", "quadrupole_coupling_size_MHz": 36.3, "highest_NQR_line_MHz": 19.0}, "Cu8": {"Vzz_1e21_V_per_m2": 6.67, "asymmetry": 0.24, "Vzz_axis": "at 83° to its shortest bond (to S)", "isotope": "63Cu", "quadrupole_coupling_size_MHz": 35.5, "highest_NQR_line_MHz": 17.9}, "Ge1": {"Vzz_1e21_V_per_m2": -2.79, "asymmetry": 0.36, "isotope": "73Ge", "quadrupole_coupling_size_MHz": 13.2, "highest_NQR_line_MHz": 2.18}, "Ge2": {"Vzz_1e21_V_per_m2": -2.79, "asymmetry": 0.45, "isotope": "73Ge", "quadrupole_coupling_size_MHz": 13.2, "highest_NQR_line_MHz": 2.17}, "S1": {"Vzz_1e21_V_per_m2": 13.5, "asymmetry": 0.17, "isotope": "33S", "quadrupole_coupling_size_MHz": 22.7, "highest_NQR_line_MHz": 11.4}, "S2": {"Vzz_1e21_V_per_m2": 10.2, "asymmetry": 0.53, "isotope": "33S", "quadrupole_coupling_size_MHz": 17.1, "highest_NQR_line_MHz": 8.95}, "S3": {"Vzz_1e21_V_per_m2": 12.5, "asymmetry": 0.25, "isotope": "33S", "quadrupole_coupling_size_MHz": 21.1, "highest_NQR_line_MHz": 10.6}, "S4": {"Vzz_1e21_V_per_m2": 12.5, "asymmetry": 0.2, "isotope": "33S", "quadrupole_coupling_size_MHz": 21.0, "highest_NQR_line_MHz": 10.6}, "S5": {"Vzz_1e21_V_per_m2": 13.8, "asymmetry": 0.18, "isotope": "33S", "quadrupole_coupling_size_MHz": 23.1, "highest_NQR_line_MHz": 11.6}, "S6": {"Vzz_1e21_V_per_m2": 10.7, "asymmetry": 0.22, "isotope": "33S", "quadrupole_coupling_size_MHz": 17.9, "highest_NQR_line_MHz": 9.02}, "S7": {"Vzz_1e21_V_per_m2": 10.4, "asymmetry": 0.21, "isotope": "33S", "quadrupole_coupling_size_MHz": 17.4, "highest_NQR_line_MHz": 8.78}, "S8": {"Vzz_1e21_V_per_m2": 12.2, "asymmetry": 0.3, "isotope": "33S", "quadrupole_coupling_size_MHz": 20.5, "highest_NQR_line_MHz": 10.4}}}, "structure": {"cell": {"a": 9.756, "b": 13.091, "c": 9.962, "beta": 100.54}, "sites": [["Cu", "4e", 0.0667, 0.1591, 0.0687], ["Cu", "4e", 0.1668, 0.1371, 0.4253], ["Cu", "4e", 0.1817, 0.6564, 0.1787], ["Cu", "4e", 0.2347, 0.5889, 0.4955], ["Cu", "4e", 0.3011, 0.1581, 0.8187], ["Cu", "4e", 0.3402, 0.6825, 0.7208], ["Cu", "4e", 0.3867, 0.0469, 0.5295], ["Cu", "4e", 0.417, 0.6859, 0.9877], ["Ge", "4e", 0.0514, 0.5871, 0.8081], ["Ge", "4e", 0.4389, 0.0873, 0.1828], ["S", "4e", 0.0036, 0.0772, 0.2524], ["S", "4e", 0.1061, 0.6743, 0.6258], ["S", "4e", 0.127, 0.1751, 0.6334], ["S", "4e", 0.2339, 0.5844, 0.9891], ["S", "4e", 0.2576, 0.0825, 0.0093], ["S", "4e", 0.3688, 0.6701, 0.3626], ["S", "4e", 0.3813, 0.1746, 0.3652], ["S", "4e", 0.4868, 0.0711, 0.7474]], "relaxed_in": "r²SCAN", "starting_structure": "a calculated one from the Materials Project"}, "ground_state": {"method": "r²SCAN", "program": "dft", "energy_above_hull_meV_per_atom": 55, "magnetic_order": "none"}, "notes_on_the_results": {"notes": ["By Löwdin's projections, Cu2's d orbitals hold 9.81 electrons, and dxy + dx²−y² − (dxz + dyz)/2 − dz² is −0.05, with z along the axis of Vzz; Cu6's d orbitals hold 9.81 electrons, and dxy + dx²−y² − (dxz + dyz)/2 − dz² is −0.05, with z along the axis of Vzz; Cu7's d orbitals hold 9.80 electrons, and dxy + dx²−y² − (dxz + dyz)/2 − dz² is −0.03, with z along the axis of Vzz. These counts move charge from anions to cations, so they compare only between sites with like neighbours, and to about 0.03 electron. A positive imbalance makes Vzz more positive, but uneven p orbitals, which aren't counted, often outweigh it.", "Where the asymmetry is near 1, Vzz's sign and axis say little."]}, "run_times": {"this_property": ["r²SCAN single point with electric field gradients (72 atoms, 36 k-points): 1.7 min on 16 vCPUs (AMD EPYC).", "r²SCAN single point (72 atoms, 36 k-points): 2.6 min on 16 vCPUs (AMD EPYC).", "Together these used 69 vCPU-minutes."]}}